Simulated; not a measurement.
{"formula": "NaMoO3F", "space_group": "P2_1/m", "property": "electric field gradients and quadrupole couplings", "method": {"name": "r²SCAN", "program": "dft", "known_error": "In our tests on 74 crystals, 83 quadrupole couplings of various elements lay typically 10% from the measured ones, and within 25% four times in five, though small ones can be far off."}, "notes": ["The gradients are for atoms at rest. Vzz is the tensor's principal value of largest size. A coupling is the size of eQVzz/h, for the isotope's tabulated quadrupole moment Q (Stone, IAEA, INDC(NDS)-0833, 2021). A site's number counts its element's sites in the structure's order.", "The remaining notes are on the crystal's structure and ground state.", "In a wide-gap oxide of Ti, V, Nb, Ta, Mo or W, the gap in r²SCAN is typically 0 to 15% below the measured edge of absorption, by our tests."], "caution": "Some of these results are doubtful; see the notes after them.", "values": {"sites": {"Na": {"Vzz_1e21_V_per_m2": 0.63, "asymmetry": 0.03, "Vzz_axis": "at 68° to its shortest bond (to F)", "isotope": "23Na", "quadrupole_coupling_size_MHz": 1.59, "highest_NQR_line_MHz": 0.795}, "Mo": {"Vzz_1e21_V_per_m2": 8.26, "asymmetry": 0.97, "isotope": "95Mo", "quadrupole_coupling_size_MHz": 4.4, "highest_NQR_line_MHz": 1.17}, "O1": {"Vzz_1e21_V_per_m2": 4.69, "asymmetry": 0.49, "isotope": "17O", "quadrupole_coupling_size_MHz": 2.9, "highest_NQR_line_MHz": 0.836}, "O2": {"Vzz_1e21_V_per_m2": 6.61, "asymmetry": 0.8, "isotope": "17O", "quadrupole_coupling_size_MHz": 4.09, "highest_NQR_line_MHz": 1.12}, "O3": {"Vzz_1e21_V_per_m2": 4.57, "asymmetry": 0.25, "isotope": "17O", "quadrupole_coupling_size_MHz": 2.83, "highest_NQR_line_MHz": 0.838}, "F": {"Vzz_1e21_V_per_m2": 5.99, "asymmetry": 0.01}}}, "structure": {"cell": {"a": 6.497, "b": 3.677, "c": 7.222, "beta": 110.73}, "sites": [["Na", "2e", 0.0989, 0.25, 0.2027], ["Mo", "2e", 0.3909, 0.25, 0.7807], ["O", "2e", 0.2045, 0.25, 0.547], ["O", "2e", 0.5953, 0.25, 0.1311], ["O", "2e", 0.6385, 0.25, 0.7445], ["F", "2e", 0.1331, 0.25, 0.8967]], "relaxed_in": "r²SCAN", "starting_structure": "a calculated one from the Materials Project"}, "ground_state": {"method": "r²SCAN", "program": "dft", "energy_above_hull_meV_per_atom": 0, "magnetic_order": "none"}, "notes_on_the_results": {"notes": ["Where the asymmetry is near 1, Vzz's sign and axis say little."]}, "run_times": {"this_property": ["r²SCAN single point with electric field gradients (12 atoms, 240 k-points): 8 s on 4 vCPUs (AMD EPYC)."]}}